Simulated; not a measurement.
{"material": "Fm-3m ErAs(100) on P6₃/mmc Ru(0001)", "family": "joints between two conductors", "design": {"substrate": "Ru", "film": "ErAs", "fit": 1}, "method": "One abrupt interface between two stoichiometric slabs in vacuum, at 0 K, with the film strained to the substrate. Indices are on the axes of each space group's standard setting. Each crystal was relaxed beforehand in r²SCAN+rVV10 in VASP. The learned potential PET-MAD ranked its faces and endings, and with D3 chose the arrangement, and but for magnetic metals and some other magnets set the film's thinning and inner displacements and each slab's far face, which DFT holds as they are. r²SCAN+rVV10 in our DFT code (PAW, 480 eV, dipole correction) relaxed up to 6 Å on each side of the interface, and the same atoms of each slab alone, for up to three pairs of endings. The values are those of the pair with the highest work of separation less the cost of its two cuts, which is the potential's less what the bare slabs gain in DFT.", "check_against_measurements": {"summary": "The works were compared with published values for 30 pairs. The 6 pairs of solid elements, whose values rest on estimated surface energies, were 0.27 J/m² off (root mean square), but the 24 of a metal on a carbide, nitride or boride, mostly measured as liquid drops and then raised by 28% (the median by which the solid metals' calculated surface energies exceed their liquids' measured surface tensions), were 1.3 J/m² too high on average, and their differences hardly beat predicting none (1.15 against 1.26 J/m²). The work functions of 41 faces, nearly all of elements, were 0.31 eV off, and 0.11 eV too low on average. Works between other compounds, and the distance, are unchecked. About a fifth of the library was added after this comparison: most of its magnets, ordered alloys and semimetals, every crystal of over 24 atoms, and those with Pr, Nd or a noble gas.", "properties": {"work of separation": {"bar": "missed, with an error in a change of 1.18 J/m², against a bar of 0.45 and 1.44 for predicting no change", "least_change_taken_as_resolved": "1.45 J/m²"}, "contact potential": {"bar": "missed, with an error in a change of 0.41 eV, against a bar of 0.30 and 0.82 for predicting no change", "least_change_taken_as_resolved": "0.45 eV"}}}, "known_limit": "Where our DFT code holds a lanthanide's 4f shell in the core, it uses pslibrary's PAW files with an added f projector. That projector was set by agreement with VASP, so a repeat in VASP isn't wholly independent.", "warnings": ["The 4f electrons of Er are held in the core, as for a trivalent atom, by pslibrary's PAW files with an added f projector that was set by agreement with VASP.", "Nothing tests how far the two crystals would react in time, or whether this interface could be grown. Other faces, endings or oxygen contents can give very different values."], "caution": "Some of these results are doubtful; see the notes after them.", "substrate": {"formula": "Ru", "space_group": "P6_3/mmc", "lattice_lengths_A": [2.699, 2.699, 4.267], "face": "(0001)", "cells_in_the_ending": 1, "outer_planes_before_relaxing": "Ru, Ru at 2.1 Å", "bare_work_function_eV": 5.14}, "film": {"formula": "ErAs", "space_group": "Fm-3m", "lattice_lengths_A": [5.739, 5.739, 5.739], "face": "(100)", "cells_in_the_ending": 1, "outer_planes_before_relaxing": "ErAs, ErAs at 2.9 Å", "on_the_relaxed_bare_face": "each element's outermost atom lies at a depth of 0.0 Å for As and 0.2 Å for Er", "note": "The lattice lengths are the unstrained crystal's, and the bare levels the strained film's.", "bare_work_function_eV": 4.08}, "fit": "6 cells of ErAs(100) on 15 of Ru(0001), with [01-1] along [11-20], in 94.6 Å² and 150 atoms; the film is strained by −0.2% and −4.0% in the plane and +0.8% along its normal", "values": {"work_of_separation_J_per_m2": 2.66, "shortest_distance_across_A": 2.51, "contact_potential_eV": -1.06}, "standard_errors": {}, "definitions": {"work_of_separation_J_per_m2": "The energy to part the interface into two relaxed slabs, with the film still strained.", "shortest_distance_across_A": "The shortest distance between an atom of the substrate and one of the film.", "contact_potential_eV": "The film's work function less the substrate's, on the bare faces that join."}, "search": ["the learned potential PET-MAD, with D3's dispersion, relaxed 32 placings, and has a work of separation of 2.52 J/m² for this one", "Ru ends, before relaxing and in one cell of its face, in Ru, Ru at 2.1 Å", "ErAs ends, before relaxing and in one cell of its face, in ErAs, ErAs at 2.9 Å", "the potential has no spin, and was given Y in place of Er"], "other_endings": [], "bonding": "shortest distance across 2.51 Å (As–Ru, the film's atom first); contacts within 1.17 times their covalent radii and 0.7 Å of both atoms' shortest: As–Ru 13.7 per nm² at 2.51–3.06 Å, Er–Ru 13.7 per nm² at 2.77–3.31 Å", "structure": {"cell_A": [[-8.097, 0.0, 0.0], [4.049, -11.688, 0.0], [0.0, 0.0, 38.4]], "symbols": "Ru Ru Ru Ru Ru Ru Ru Ru Ru Ru Ru Ru Ru Ru Ru Ru Ru Ru Ru Ru Ru Ru Ru Ru Ru Ru Ru Ru Ru Ru Ru Ru Ru Ru Ru Ru Ru Ru Ru Ru Ru Ru Ru Ru Ru Ru Ru Ru Ru Ru Ru Ru Ru Ru Ru Ru Ru Ru Ru Ru Ru Ru Ru Ru Ru Ru Ru Ru Ru Ru Ru Ru Ru Ru Ru Ru Ru Ru Ru Ru Ru Ru Ru Ru Ru Ru Ru Ru Ru Ru Er As Er As Er As Er As Er As Er As Er As Er As Er As Er As Er As Er As Er As Er As Er As Er As Er As Er As Er As Er As Er As Er As Er As Er As Er As Er As Er As Er As Er As Er As", "substrate_atoms": 90, "positions_from_the_learned_potential_A": [[-2.7, -7.79, 6.8], [-1.35, -8.57, 8.85], [-2.7, -7.79, 11.0], [-1.35, -8.57, 13.11], [-2.7, -7.79, 15.26], [-1.34, -8.53, 17.34], [-4.05, -5.46, 6.8], [-2.7, -6.23, 8.85], [-4.05, -5.46, 11.0], [-2.7, -6.23, 13.12], [-4.05, -5.44, 15.28], [-2.69, -6.25, 17.37], [-5.4, -3.12, 6.8], [-4.05, -3.9, 8.85], [-5.4, -3.12, 11.0], [-4.05, -3.89, 13.12], [-5.41, -3.14, 15.31], [-4.03, -3.9, 17.4], [-6.75, -0.78, 6.8], [-5.4, -1.56, 8.85], [-6.75, -0.78, 11.0], [-5.4, -1.57, 13.12], [-6.75, -0.74, 15.2], [-5.43, -1.52, 17.25], [0.0, -7.79, 6.8], [1.35, -8.57, 8.85], [-0.0, -7.79, 11.0], [1.35, -8.58, 13.11], [0.01, -7.82, 15.24], [1.35, -8.56, 17.37], [-1.35, -5.46, 6.8], [0.0, -6.23, 8.85], [-1.35, -5.46, 11.0], [-0.0, -6.23, 13.12], [-1.35, -5.44, 15.27], [0.03, -6.26, 17.24], [-2.7, -3.12, 6.8], [-1.35, -3.9, 8.85], [-2.7, -3.12, 11.0], [-1.35, -3.89, 13.12], [-2.7, -3.14, 15.3], [-1.36, -3.9, 17.4], [-4.05, -0.78, 6.8], [-2.7, -1.56, 8.85], [-4.05, -0.78, 11.0], [-2.7, -1.57, 13.12], [-4.04, -0.79, 15.23], [-2.7, -1.56, 17.35], [-1.35, -10.13, 6.8], [0.0, -10.91, 8.85], [-1.35, -10.13, 11.0], [-0.0, -10.9, 13.12], [-1.35, -10.12, 15.29], [0.02, -10.95, 17.33], [-5.4, -7.79, 6.8], [-4.05, -8.57, 8.85], [2.7, -7.79, 11.0], [-4.05, -8.57, 13.11], [2.69, -7.82, 15.24], [-4.05, -8.53, 17.34], [1.35, -5.46, 6.8], [-5.4, -6.23, 8.85], [1.35, -5.46, 11.0], [-5.4, -6.23, 13.12], [1.35, -5.41, 15.23], [-5.43, -6.26, 17.24], [0.0, -3.12, 6.8], [-6.75, -3.9, 8.85], [-0.0, -3.12, 11.0], [-6.75, -3.89, 13.11], [0.01, -3.14, 15.31], [1.35, -3.91, 17.5], [-1.35, -0.78, 6.8], [0.0, -1.56, 8.85], [-1.35, -0.78, 11.0], [-0.0, -1.57, 13.12], [-1.36, -0.79, 15.23], [0.04, -1.52, 17.25], [1.35, -10.13, 6.8], [2.7, -10.91, 8.85], [1.35, -10.13, 11.0], [2.7, -10.9, 13.12], [1.35, -10.13, 15.28], [2.68, -10.95, 17.33], [-4.05, -10.13, 6.8], [-2.7, -10.91, 8.85], [-4.05, -10.13, 11.0], [-2.7, -10.9, 13.11], [-4.05, -10.12, 15.29], [-2.7, -10.92, 17.37], [-4.7, -2.01, 31.44], [1.37, -3.96, 31.6], [1.37, -3.96, 28.63], [-4.7, -2.01, 28.59], [-4.7, -2.02, 25.69], [1.37, -3.96, 25.69], [1.37, -3.96, 22.81], [-4.69, -2.0, 22.8], [-4.71, -2.05, 19.94], [1.36, -3.96, 20.03], [-0.65, -2.01, 31.44], [-2.68, -3.96, 31.6], [-2.68, -3.96, 28.63], [-0.66, -2.01, 28.59], [-0.65, -2.02, 25.69], [-2.68, -3.96, 25.69], [-2.68, -3.96, 22.76], [-0.67, -2.01, 22.79], [-0.66, -2.05, 19.94], [-2.69, -3.96, 19.66], [-4.7, -5.91, 31.44], [1.37, -7.86, 31.6], [1.37, -7.86, 28.63], [-4.7, -5.91, 28.59], [-4.7, -5.91, 25.69], [1.37, -7.86, 25.69], [1.37, -7.86, 22.74], [-4.69, -5.92, 22.79], [-4.71, -5.88, 19.93], [1.36, -7.84, 19.83], [-0.65, -5.91, 31.44], [-2.68, -7.86, 31.6], [-2.68, -7.86, 28.63], [-0.66, -5.91, 28.59], [-0.65, -5.91, 25.69], [-2.68, -7.86, 25.69], [-2.68, -7.86, 22.79], [-0.68, -5.92, 22.79], [-0.66, -5.88, 19.93], [-2.69, -7.86, 19.45], [3.39, -9.8, 31.44], [-2.68, -0.06, 31.6], [-2.68, -0.07, 28.63], [3.39, -9.81, 28.59], [3.4, -9.81, 25.69], [-2.68, -0.07, 25.69], [-2.68, -0.06, 22.78], [3.39, -9.81, 22.78], [3.4, -9.81, 19.93], [-2.69, -0.05, 19.5], [-0.65, -9.8, 31.44], [-6.73, -0.06, 31.6], [-6.73, -0.07, 28.63], [-0.66, -9.81, 28.59], [-0.65, -9.81, 25.69], [-6.73, -0.07, 25.69], [-6.73, -0.07, 22.74], [-0.66, -9.81, 22.78], [-0.67, -9.8, 19.93], [-6.73, -0.11, 19.78]], "relaxed_positions_A": [[-2.7, -7.79, 6.8], [-1.35, -8.57, 8.85], [-2.7, -7.79, 11.0], [-1.35, -8.59, 13.16], [-2.7, -7.79, 15.27], [-1.34, -8.54, 17.34], [-4.05, -5.46, 6.8], [-2.7, -6.23, 8.85], [-4.05, -5.46, 11.0], [-2.7, -6.24, 13.16], [-4.06, -5.46, 15.28], [-2.7, -6.26, 17.37], [-5.4, -3.12, 6.8], [-4.05, -3.9, 8.85], [-5.4, -3.12, 11.0], [-4.05, -3.91, 13.16], [-5.4, -3.12, 15.3], [-4.04, -3.9, 17.38], [-6.75, -0.78, 6.8], [-5.4, -1.56, 8.85], [-6.75, -0.78, 11.0], [-5.4, -1.58, 13.16], [-6.75, -0.76, 15.23], [-5.43, -1.54, 17.29], [0.0, -7.79, 6.8], [1.35, -8.57, 8.85], [-0.0, -7.79, 11.0], [1.35, -8.59, 13.16], [0.0, -7.81, 15.25], [1.35, -8.58, 17.36], [-1.35, -5.46, 6.8], [0.0, -6.23, 8.85], [-1.35, -5.46, 11.0], [-0.0, -6.25, 13.14], [-1.34, -5.46, 15.28], [0.03, -6.25, 17.26], [-2.7, -3.12, 6.8], [-1.35, -3.9, 8.85], [-2.7, -3.12, 11.0], [-1.35, -3.91, 13.16], [-2.7, -3.14, 15.31], [-1.36, -3.9, 17.38], [-4.05, -0.78, 6.8], [-2.7, -1.56, 8.85], [-4.05, -0.78, 11.0], [-2.7, -1.58, 13.16], [-4.05, -0.8, 15.26], [-2.7, -1.57, 17.36], [-1.35, -10.13, 6.8], [0.0, -10.91, 8.85], [-1.35, -10.13, 11.0], [-0.0, -10.92, 13.15], [-1.35, -10.13, 15.28], [0.03, -10.94, 17.33], [-5.4, -7.79, 6.8], [-4.05, -8.57, 8.85], [2.7, -7.79, 11.0], [-4.05, -8.59, 13.16], [2.7, -7.8, 15.25], [-4.06, -8.54, 17.34], [1.35, -5.46, 6.8], [-5.4, -6.23, 8.85], [1.35, -5.46, 11.0], [-5.39, -6.25, 13.14], [1.35, -5.46, 15.23], [-5.43, -6.26, 17.27], [0.0, -3.12, 6.8], [-6.75, -3.9, 8.85], [-0.0, -3.12, 11.0], [-6.75, -3.9, 13.16], [0.0, -3.12, 15.3], [1.35, -3.92, 17.41], [-1.35, -0.78, 6.8], [0.0, -1.56, 8.85], [-1.35, -0.78, 11.0], [0.0, -1.58, 13.16], [-1.35, -0.79, 15.26], [0.03, -1.54, 17.28], [1.35, -10.13, 6.8], [2.7, -10.91, 8.85], [1.35, -10.13, 11.0], [2.7, -10.92, 13.15], [1.35, -10.15, 15.28], [2.68, -10.94, 17.33], [-4.05, -10.13, 6.8], [-2.7, -10.91, 8.85], [-4.05, -10.13, 11.0], [-2.7, -10.91, 13.14], [-4.05, -10.13, 15.28], [-2.7, -10.91, 17.35], [-4.72, -2.03, 31.33], [1.36, -3.98, 31.49], [1.36, -3.98, 28.51], [-4.72, -2.03, 28.48], [-4.72, -2.04, 25.58], [1.36, -3.98, 25.58], [1.36, -3.98, 22.73], [-4.7, -2.03, 22.72], [-4.7, -2.08, 19.94], [1.36, -3.97, 19.94], [-0.67, -2.03, 31.33], [-2.69, -3.98, 31.49], [-2.69, -3.98, 28.51], [-0.67, -2.03, 28.48], [-0.67, -2.04, 25.58], [-2.69, -3.98, 25.58], [-2.69, -3.99, 22.73], [-0.68, -2.03, 22.72], [-0.68, -2.08, 19.94], [-2.69, -4.01, 19.62], [-4.72, -5.93, 31.33], [1.36, -7.88, 31.49], [1.36, -7.88, 28.51], [-4.72, -5.93, 28.48], [-4.72, -5.93, 25.58], [1.36, -7.88, 25.58], [1.36, -7.89, 22.7], [-4.7, -5.94, 22.73], [-4.73, -5.91, 19.94], [1.36, -7.85, 19.79], [-0.67, -5.93, 31.33], [-2.69, -7.88, 31.49], [-2.69, -7.88, 28.51], [-0.67, -5.93, 28.48], [-0.67, -5.93, 25.58], [-2.69, -7.88, 25.58], [-2.69, -7.88, 22.74], [-0.68, -5.94, 22.72], [-0.65, -5.91, 19.93], [-2.69, -7.87, 19.47], [3.38, -9.82, 31.33], [-2.69, -0.08, 31.49], [-2.69, -0.09, 28.51], [3.38, -9.83, 28.48], [3.38, -9.83, 25.58], [-2.69, -0.09, 25.58], [-2.69, -0.08, 22.74], [3.39, -9.83, 22.7], [3.39, -9.82, 19.9], [-2.69, -0.07, 19.49], [-0.67, -9.82, 31.33], [-6.74, -0.08, 31.49], [-6.74, -0.09, 28.51], [-0.67, -9.83, 28.48], [-0.67, -9.83, 25.58], [-6.74, -0.09, 25.58], [-6.74, -0.08, 22.7], [-0.67, -9.83, 22.7], [-0.68, -9.82, 19.9], [-6.74, -0.17, 19.67]], "largest_force_eV_per_A": 0.059}, "notes_on_the_results": {"warnings": ["ErAs has few states at its Fermi level, which its faces, strain or doping can therefore move, and it's calculated without spin–orbit coupling."]}, "run_times": ["structure search with the learned potential PET-MAD and D3 (150 atoms): 146 s on 16 vCPUs (Intel Xeon).", "r²SCAN+rVV10 relaxation of a slab in our DFT code, 3 runs (60 to 150 atoms): 48 to 601 s each on 16 vCPUs (AMD EPYC).", "r²SCAN+rVV10 single point of a slab in our DFT code, 2 runs (90 to 150 atoms): 36 to 712 s each on 60 vCPUs (AMD EPYC, Intel Xeon).", "r²SCAN+rVV10 single point of a slab in our DFT code (60 atoms): 83 s on 16 vCPUs (AMD EPYC)."]}